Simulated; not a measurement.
{"formula": "LaPtSn", "space_group": "Pnma", "property": "optical response and colour of a metal", "method": {"name": "r²SCAN", "program": "dft", "known_error": "In our tests on 21 metals, its reflectance near 633 nm missed the measured one by 4 percentage points in the median, but by 19 to 28 in copper, TiN and AuAl₂, and in an earlier test by 38 in VN."}, "notes": ["The spectrum is that of independent particles, without local fields or spin–orbit coupling. The free electrons' damping isn't calculated, but taken as 0.1 eV. The transitions between bands are smeared by 0.1 eV, and their lifetimes, which would smooth peaks and dips, are left out.", "A reflectance is a flat surface's at normal incidence, and the colour is that of its mirror reflection in daylight. They and ε are means over polarisations. The film is free-standing and has that mean ε, and the sunlight is AM1.5G. The sphere is far smaller than the wavelength, and a value for a range is a mean over photon energy. The dip is the lowest clear local minimum from 390 to 750 nm, and its place is only rough.", "r²SCAN misplaces the f levels of La, so the transitions from or to them are unreliable.", "The lowest plasmon is taken as the first energy at which ε₁ rises through zero with an ε₂ under 2, or under 5 if that zero is sharp. The strongest peak of energy loss can lie far higher. Over 8 eV ε₁ often grazes zero, so the plasmon can be many eV wide, and another zero could have counted. Its energy hasn't been tested against measurement.", "The remaining notes are on the crystal's structure and ground state.", "A real form can lie above another if it is made at high pressure or temperature. DFT can also misrank two forms, as r²SCAN puts rutile above anatase, and hcp Co above bcc."], "structure": {"cell": {"a": 7.624, "b": 4.694, "c": 8.106}, "sites": [["La", "4c", 0.0154, 0.25, 0.1954], ["Pt", "4c", 0.2921, 0.25, 0.9092], ["Sn", "4c", 0.1749, 0.25, 0.5835]], "relaxed_in": "r²SCAN", "starting_structure": "a calculated one from the Materials Project"}, "values": {"unscreened_plasma_energy_of_free_electrons_eV": 3.03, "least_unscreened_plasma_energy_over_polarisations_eV": 2.56, "polarisation_of_plasmon_and_onset": "along b", "lowest_plasmon_eV": 12.94, "interband_onset_eV": null, "reflectance_percent": {"450 nm": 44, "550 nm": 45, "633 nm": 41, "650 nm": 42}, "permittivity_at_633_nm": {"ε1": 4.0, "ε2": 12}, "dip_in_reflectance": {"wavelength_nm": 620, "reflectance_percent": 40}, "interband_ε2": {"0.5 eV": 35, "0.75 eV": 28, "1 eV": 26, "1.25 eV": 22, "1.5 eV": 19, "2 eV": 12, "3 eV": 11, "5 eV": 9.6}, "colour_CIELAB": {"L*": 72, "a*": -5, "b*": -1, "C*": 5}, "sunlight_absorbed_by_an_opaque_piece_percent": 50, "daylight_through_a_10_nm_film_percent": 30, "width_of_hyperbolic_range_eV": 0.0, "absorption_of_a_small_sphere_in_water_um2_per_um3": {"400 to 700 nm": 16, "700 to 1350 nm": 6.8}, "mean_interband_ε2_from_800_to_2500_nm": 25}, "ground_state": {"method": "r²SCAN", "program": "dft", "energy_above_hull_meV_per_atom": 14, "magnetic_order": "none"}, "notes_on_the_results": {"notes": ["The free electrons' plasma energy is 3.03 eV (2.6 along a, 3.7 along b and 2.7 along c). The plasmon is given for light polarised along b, where the crystal conducts best. That polarisation's ε₁ first rises through zero at 1.49 eV, but with an ε₂ of 15 that is too damped to count as a plasmon. The lowest zero that is sharp, or has little loss, is the plasmon at 12.94 eV.", "Up to 8 eV, the mean ε₂ of the transitions between bands has a local peak of 17 at 2.4 eV. For light polarised along b, the ε₂ of the transitions between bands is already over 1 at 0.3 eV, the lowest energy that is looked at, so no onset is given. A clear window, in which it stays under 1 just above the plasmon, is looked for only where the plasmon lies under 5 eV.", "At 633 nm, depending on the polarisation, it reflects 45% along a, 35% along b and 42% along c, a contrast of 10 points.", "Between 0.5 and 5 eV, a small sphere of it in water absorbs with its most prominent peak at 1.88 eV, where its cross-section for each volume is 14 μm² per μm³ and ε is 1.4 + 9.7i for the polarisation that absorbs most. By 5 eV that cross-section has risen further, to 53. The sphere's plasmon needs ε₁ near −3.5 and a small ε₂.", "From 0.72 eV to 1.49 eV, ε₁ is negative for one polarisation and positive for another, and that is the widest of several such stretches. But to count as hyperbolic it has to be larger in size than ε₂ in both, and no such range is 0.05 eV wide. Within that stretch it comes nearest at 1.27 eV, where ε is 7.9 + 26i along a, −5.9 + 19i along b and −0.06 + 21i along c.", "The remaining notes are on the crystal's structure and ground state.", "The crystal lies 14 meV per atom above another structure of this formula, one from the Materials Project in space group P-62m."]}, "run_times": {"this_property": ["r²SCAN single point with independent-particle optics (12 atoms, 224 k-points, 149 empty bands): 63 min on 4 vCPUs (AMD EPYC)."]}}